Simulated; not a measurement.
{"formula": "Co3O4", "space_group": "Fd-3m", "property": "relaxed structure and ground state", "method": {"name": "RPBE", "program": "dft", "in_general": "The crystal is relaxed with density functional theory in a plane-wave PAW code, using RPBE, a GGA functional, with spin. DFT starts from a learned potential's guess (PET-MAD or PET-OMat) where that lies near the starting structure, and from the starting structure too where the guess goes far. A few collinear magnetic orders are tried wherever a moment survives, and the relaxation keeps the starting symmetry unless such an order lowers it. All this is at 0 K, for perfectly ordered crystals, without zero-point energy, spin–orbit coupling, a Hubbard U or long-range dispersion forces."}, "structure": {"origin_choice": 2, "cell": {"a": 8.184}, "sites": [["Co", "8a", 0.125, 0.125, 0.125], ["Co", "16d", 0.5, 0.5, 0.5], ["O", "32e", 0.2631, 0.2631, 0.2631]], "relaxed_in": "RPBE", "starting_structure": "a measured one from the Crystallography Open Database", "before_relaxation": {"space_group": "Fd-3m", "origin_choice": 2, "cell": {"a": 8.082}, "sites": [["Co", "8a", 0.125, 0.125, 0.125], ["Co", "16d", 0.5, 0.5, 0.5], ["O", "32e", 0.2627, 0.2627, 0.2627]]}}, "values": {"volume_Å3_per_atom": 9.79, "density_g_per_cm3": 5.84, "formation_energy_eV_per_atom": -0.875, "band_gap_eV": 0.43, "least_direct_gap_eV": 0.43, "magnetic_order": "antiferromagnetic", "net_spin_moment_μB_per_formula_unit": 0.0, "largest_atomic_spin_moment_μB": 2.2}, "measured": ["Measured at 301 K: a = 8.082 Å (Physics and Chemistry of Minerals 17, 168, 1990; COD 9005887). The relaxed volume is 3.8% larger. In the measured cell, the relaxed fractional coordinates put every atom within 0.01 Å of its measured place."], "notes_on_the_results": {"notes": ["Relaxed Co₃O₄: space group Fd-3m, 14 atoms in the primitive cell, 9.79 Å³ per atom, 5.84 g/cm³", "Neighbours: Co1 has 4 O at 1.96 Å [CoO₄ tetrahedron]. Co2 has 6 O at 1.94 Å [CoO₆ octahedron, angles 84 to 96°]. O has 4 Co (3 at 1.94 and 1 at 1.96 Å). The shortest Co–Co distance is 2.89 Å.", "Formation energy: −0.875 eV per atom, from ferromagnetic hcp Co (space group P6_3/mmc) and O₂ molecules.", "Magnetism: antiferromagnetic, with no net moment. Spins are opposed in all of the Co1–Co1 pairs at 3.54 Å. The spins form alternating (100) layers, 2.0 Å apart. The moments within atomic spheres, whose radii are about 0.4 of each atom's shortest bond and so grow with it, are Co1 ±2.20, O ±0.05 μB.", "This is the lowest state found from 11 collinear starts. On the structure relaxed from parallel spins, rougher runs with fewer k-points give the states these energies in meV per magnetic atom, by the share of Co1–Co1 pairs that are opposed: this order (all at 3.54 Å), −22; 3/4 at 3.54 Å, −19.1; half at 3.54 Å, −12.5; parallel, 0. With the full k-points, and relaxed only where that promised a gain, this state lies 22 meV per magnetic atom below parallel spins. Relaxing this order promised next to no gain, so its structure is the one to which the parallel start relaxed. The list leaves out further states, from +4.4 up. The atoms that count as magnetic here are 1/3 of the Co.", "Band gap (RPBE): 0.43 eV, direct, at X."]}, "run_times": {"this_calculation": ["RPBE single point, 17 runs: from 2 s (14 atoms, 5×5×5 k-mesh, light settings) to 1.9 min (14 atoms, 5×5×5 k-mesh, spin-polarised, light settings) on 4 vCPUs, summing to 7.8 min.", "RPBE relaxation (14 atoms, 5×5×5 k-mesh, spin-polarised, 7 steps): 39 s on 4 vCPUs (Intel Xeon).", "RPBE single point with band energies, 2 runs (14 atoms, 7×7×7 k-mesh, spin-polarised): 29 s (bands at 11 k-points) and 65 s (bands at 48 k-points) on 4 vCPUs.", "Together these used 40 vCPU-minutes."]}}